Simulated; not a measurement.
{"title": "C (second layer) + Si (top layer) → C (top layer) + Si (second layer), on Si(001)-2×1, strained by +1.5% in its plane", "sort": "direct exchange between the top two layers", "process": "epitaxy on Si from the vapour, or its doping, pretreatment or contamination", "equation": "C (second layer) + Si (top layer) → C (top layer) + Si (second layer)", "surface": "Si(001)-2×1, strained by +1.5% in its plane: rows of dimers, eight to a cell. It is clean.", "series": [{"series": "direct exchange between the top two layers, as the strain changes (dopant: C; crystal: Si; face: (001)-2×1; cover: none)", "what_changes": "the strain", "here": "strained by +1.5% in its plane"}, {"series": "direct exchange between the top two layers, as the dopant changes (crystal: Si; face: (001)-2×1; cover: none; strain: strained by +1.5% in its plane)", "what_changes": "the dopant", "here": "C"}, {"series": "direct exchange between the top two layers, as the cover changes (dopant: C; crystal: Si; face: (001)-2×1; strain: strained by +1.5% in its plane)", "what_changes": "the cover", "here": "none"}], "method": {"slab": "The slab has 7 atomic layers, and was built, before its strain, at the bulk's r²SCAN+rVV10 lattice constants. Its lowest two layers are held, as is the underside's ending of H. The top's reconstruction and cover were chosen, and weren't tested against others. For this record DFT relaxed all but the 64 held atoms of the slab's 144 (Si₁₁₁CH₃₂), in a periodic cell of 15.61 by 15.61 Å at 90° (2.44 nm²) that is 22.5 Å high.", "dft": "Plane-wave PAW DFT in our DFT code, with a cutoff of 510 eV (around which the plane waves fade out), the single k-point (0.25, 0.25), Gaussian smearing of 0.02 eV and a dipole correction. Structures were converged on r²SCAN+rVV10's own forces, to 0.03 eV/Å unless a doubt says otherwise, by our optimiser, in which a learned potential only chooses the next point. Each energy is then a single point with a search for lower electronic states, magnetic ones included. The values in HSE06-D3(BJ), rev-vdW-DF2 and RPBE are such single points on r²SCAN+rVV10's structures, and not those methods' own minima or saddles. RPBE has no dispersion term, so can put a state that dispersion binds, as it does a large adsorbed molecule, far too high.", "search": "Paths were searched with the potential PET-MAD (PET-MAD-S 1.6, learned from r²SCAN without spin), with D3(BJ) added. It relaxed 32 chains of images to 2 given ends, and found 32 paths, repeats included. 3 of the lowest paths were then tried in DFT. The record gives one that runs downhill from the gas if there is one, and otherwise the lowest, preferring those without side reactions. Each saddle has a negative curvature in DFT, and was followed down on both sides. A lower path, or another reaction altogether, may exist.", "zero_point_terms": "They are harmonic, from the vibrations of 7 atoms at and around the reacting bonds, with all the others held. Each is for r²SCAN+rVV10's own states, and needn't suit a method whose value is between others. ", "warnings": "The optimiser's points go through the program's interface for dynamics, which can warn of a trajectory's energy whenever the search jumps to an unrelated structure. A real change of electronic state at a given structure shows against its single point, and is then listed as a doubt."}, "known_errors": ["This sort of step hasn't been checked against measurements. Where 17 of our saddles' energies from the gas were set against experiments, mostly for small molecules on silicon and metals, r²SCAN+rVV10 was off by 0.38 eV on average (70% of their mean size), and too low in 16. On the same structures the error was 0.30 eV (55%) in rev-vdW-DF2, 0.28 eV (51%) in RPBE.", "In 94 random steps of this kind, a second search with two to four times the tries found a path more than 0.1 eV lower, or one with no barrier, in 6, where barriers averaged 1.0 eV. Six slower ones hadn't ended, and neither search can find a mechanism that wasn't among its routes.", "On our structures, mostly of non-metals, VASP's single points repeated 133 of r²SCAN+rVV10's barriers to 0.008 eV on average (1% of their mean size), and 159 reaction energies to 0.012 eV (1%). A finer k-mesh moved such values by under 0.01 eV on average (under 1%), and by 0.17 eV at most.", "Energies are electronic ones, extrapolated to no smearing, with no zero-point, thermal or entropy terms and no spin–orbit coupling. They hold for this slab and coverage, and the slab's size wasn't varied for this case."], "doubts": ["Some of these results are doubtful; see the notes after them."], "reacting_bonds": {"site_and_mechanism": "the two bonded atoms swap places directly, with no adatom or vacancy to help"}, "outcome": "4 saddles were found on the path.", "values": [{"quantity": "barrier", "definition": "The energy of saddle 3 less that of the surface before the step. It's the path's largest rise from a minimum to a later saddle. The path itself starts 0.24 eV above the latter, and no barrier between those two was calculated. In HSE06-D3(BJ) and RPBE, another of the path's saddles or minima gives a larger value, which is the one given.", "eV": {"r²SCAN+rVV10": 1.52, "HSE06-D3(BJ)": 1.68, "rev-vdW-DF2": 1.54, "RPBE": 1.63}, "agreement": "The slab's 3 methods with dispersion span 0.16 eV, or 11% of r²SCAN+rVV10's value.", "zero_point_term_to_add_eV": {"r²SCAN+rVV10": -0.02}}, {"quantity": "reverse barrier", "definition": "The energy of saddle 3 less that of the path's end. It's the largest such rise on the way back from the path's end. In HSE06-D3(BJ) and RPBE, another of the path's saddles or minima gives a larger value, which is the one given.", "eV": {"r²SCAN+rVV10": 2.08, "HSE06-D3(BJ)": 2.24, "rev-vdW-DF2": 1.98, "RPBE": 2.09}, "agreement": "The slab's 3 methods with dispersion span 0.26 eV, or 13% of r²SCAN+rVV10's value.", "zero_point_term_to_add_eV": {"r²SCAN+rVV10": -0.04}}, {"quantity": "reaction energy", "definition": "The energy of the path's end less that of the surface before the step. It's negative where the step releases energy. The product is the minimum in which this path ends, and may not be the lowest.", "eV": {"r²SCAN+rVV10": -0.56, "HSE06-D3(BJ)": -0.56, "rev-vdW-DF2": -0.44, "RPBE": -0.45}, "agreement": "The slab's 3 methods with dispersion agree on the sign, and span 0.12 eV, or 21% of r²SCAN+rVV10's value. RPBE, without dispersion, has the same sign as r²SCAN+rVV10.", "zero_point_term_to_add_eV": {"r²SCAN+rVV10": 0.03}}], "rate_constants": {"about": "log₁₀ of rates in s⁻¹ over one saddle at one site, by harmonic transition-state theory. Each takes its method's energies, and r²SCAN+rVV10's quantum vibrations of the atoms that the zero-point terms cover, with those under 50 cm⁻¹ raised to that. The spread is that of the methods with dispersion. It isn't the whole error, since tunnelling, other paths, anharmonic motion and the other atoms' entropy are left out. None is given where a barrier is too low for the theory, or from a molecule that the method binds by under 3kT. They haven't been checked against measurements, and aren't rates of growth or etching.", "tables": [{"of": "From the surface before the step over saddle 3. In HSE06-D3(BJ) another saddle or minimum gives a larger rise, so there the step is probably slower. ", "rates": [{"celsius": 400, "log10_per_second": {"r²SCAN+rVV10": 1.9, "HSE06-D3(BJ)": 1.4, "rev-vdW-DF2": 1.7, "RPBE": 1.2}, "spread_in_decades": 0.5}, {"celsius": 600, "log10_per_second": {"r²SCAN+rVV10": 4.5, "HSE06-D3(BJ)": 4.1, "rev-vdW-DF2": 4.4, "RPBE": 3.9}, "spread_in_decades": 0.4}, {"celsius": 800, "log10_per_second": {"r²SCAN+rVV10": 6.1, "HSE06-D3(BJ)": 5.8, "rev-vdW-DF2": 6.1, "RPBE": 5.7}, "spread_in_decades": 0.3}, {"celsius": 1000, "log10_per_second": {"r²SCAN+rVV10": 7.3, "HSE06-D3(BJ)": 7.0, "rev-vdW-DF2": 7.2, "RPBE": 6.9}, "spread_in_decades": 0.3}]}, {"of": "Backwards from the path's end over saddle 3. In HSE06-D3(BJ) another saddle or minimum gives a larger rise, so there the step is probably slower. ", "rates": [{"celsius": 400, "log10_per_second": {"r²SCAN+rVV10": -1.9, "HSE06-D3(BJ)": -2.3, "rev-vdW-DF2": -1.1, "RPBE": -1.8}, "spread_in_decades": 1.2}, {"celsius": 600, "log10_per_second": {"r²SCAN+rVV10": 1.7, "HSE06-D3(BJ)": 1.3, "rev-vdW-DF2": 2.3, "RPBE": 1.7}, "spread_in_decades": 1.0}, {"celsius": 800, "log10_per_second": {"r²SCAN+rVV10": 3.9, "HSE06-D3(BJ)": 3.6, "rev-vdW-DF2": 4.4, "RPBE": 4.0}, "spread_in_decades": 0.8}, {"celsius": 1000, "log10_per_second": {"r²SCAN+rVV10": 5.5, "HSE06-D3(BJ)": 5.2, "rev-vdW-DF2": 5.8, "RPBE": 5.5}, "spread_in_decades": 0.6}]}]}, "notes": ["Where two minima follow each other on the path, the saddle between them wasn't located. They can differ in conformation or in bonding.", "HSE06-D3(BJ)'s values are less sure, since the program warned of the surface before the step, intermediate 1, saddle 1, saddle 2, saddle 3, saddle 4 and the path's end (dispersion reference change, gap may close)."], "states": {"about": "All of these are r²SCAN+rVV10's, unless a key names another method. An atom's number is its place in the cell, and a bonded neighbour is any atom within about 1.3 times the sum of the covalent radii, which at a saddle can be a mere contact. Energies count from the surface before the step, with any arriving gas far away. An imaginary wavenumber is from DFT's curvature along a direction that the optimiser's model gave, so its size is a lower limit. Bader's charges are left out where their basins were doubtful, and on a slab with covalent bonds between like atoms, where their signs can mislead. Löwdin's are on another scale, and are too positive by the electrons that their orbitals miss, as their mean shows. Atoms' moments are Hirshfeld's. A slab's gap and edges are those of the whole thin slab at its k-points, surface states and underside included, so they aren't the material's own. Those points omit Γ, so they can overstate even the slab's gap, and serve only to compare states. The dipole is the whole cell's, and is positive where its positive end is on top.", "in_order": [{"state": "the surface before the step", "is": "a minimum", "energy_eV": 0.0, "bonded_neighbours_Å": {"C23": "Si7 1.93, Si11 1.94, Si38 2.03, Si39 2.05", "Si11": "C23 1.94, Si12 2.33, Si27 2.37"}, "loewdin_charges_e": {"C23": -0.82, "Si11": 0.45, "mean of all atoms": 0.04}, "gap_eV": {"r²SCAN+rVV10": 0.38, "HSE06-D3(BJ)": 0.69}, "band_edges_from_the_vacuum_eV": {"r²SCAN+rVV10": {"highest_filled": -5.16, "lowest_empty": -4.78}, "HSE06-D3(BJ)": {"highest_filled": -5.28, "lowest_empty": -4.58}}, "dipole_e_Å": -0.32}, {"state": "the path's start", "is": "a minimum", "energy_eV": 0.24}, {"state": "intermediate 1", "is": "a minimum", "energy_eV": 0.0, "bonded_neighbours_Å": {"C23": "Si7 1.93, Si11 1.94, Si38 2.03, Si39 2.05", "Si11": "C23 1.94, Si12 2.33, Si27 2.37"}, "loewdin_charges_e": {"C23": -0.82, "Si11": 0.45, "mean of all atoms": 0.04}, "gap_eV": {"r²SCAN+rVV10": 0.38, "HSE06-D3(BJ)": 0.69}, "dipole_e_Å": -0.32}, {"state": "saddle 1", "is": "a saddle", "energy_eV": 1.32, "imaginary_wavenumber_per_cm": 128, "bonded_neighbours_Å": {"C23": "Si11 1.83, Si39 1.88, Si38 1.98", "Si11": "C23 1.83, Si27 2.31, Si12 2.33, Si43 2.75, Si59 2.78"}, "loewdin_charges_e": {"C23": -0.76, "Si11": 0.5, "mean of all atoms": 0.04}, "gap_eV": {"r²SCAN+rVV10": 0.44, "HSE06-D3(BJ)": 0.8}, "dipole_e_Å": -0.4, "other_bonds_since_the_reactants": "Si8–Si39 formed, and Si7–C23 and Si39–Si59 parted"}, {"state": "intermediate 2", "is": "a minimum", "energy_eV": 1.23, "other_bonds_since_the_reactants": "Si8–Si39 and C23–Si59 formed, and Si7–C23 and Si39–Si59 parted"}, {"state": "saddle 2", "is": "a saddle", "energy_eV": 1.43, "imaginary_wavenumber_per_cm": 202, "bonded_neighbours_Å": {"C23": "Si11 1.83, Si39 1.84, Si59 1.89", "Si11": "C23 1.83, Si27 2.32, Si12 2.35, Si43 2.74"}, "loewdin_charges_e": {"C23": -0.81, "Si11": 0.54, "mean of all atoms": 0.04}, "moments_muB": {"cell": 0.0, "Si38": 0.18, "C23": -0.14}, "gap_eV": {"r²SCAN+rVV10": 0.45, "HSE06-D3(BJ)": 0.81}, "dipole_e_Å": -0.39, "other_bonds_since_the_reactants": "Si8–Si39 and C23–Si59 formed, and Si7–C23, C23–Si38 and Si39–Si59 parted"}, {"state": "intermediate 3", "is": "a minimum", "energy_eV": 0.37, "other_bonds_since_the_reactants": "Si11–Si28, C23–Si24, C23–Si59 and Si38–Si39 formed, and Si7–C23, C23–Si38, Si24–Si39 and Si39–Si59 parted"}, {"state": "saddle 3", "is": "a saddle", "energy_eV": 1.52, "imaginary_wavenumber_per_cm": 222, "bonded_neighbours_Å": {"C23": "Si11 1.81, Si39 1.84, Si59 1.86", "Si11": "C23 1.81, Si27 2.35, Si12 2.37"}, "loewdin_charges_e": {"C23": -0.79, "Si11": 0.44, "mean of all atoms": 0.04}, "moments_muB": {"cell": 0.0, "Si38": 0.43, "Si12": -0.3, "Si11": -0.15, "C23": -0.12}, "gap_eV": {"r²SCAN+rVV10": 0.28, "HSE06-D3(BJ)": 0.61}, "dipole_e_Å": -0.32, "other_bonds_since_the_reactants": "Si8–Si39 and C23–Si59 formed, and Si7–C23, C23–Si38 and Si39–Si59 parted"}, {"state": "intermediate 4", "is": "a minimum", "energy_eV": 0.23, "other_bonds_since_the_reactants": "Si8–Si39, Si11–Si38, Si12–C23 and C23–Si59 formed, and Si7–C23, C23–Si38 and Si39–Si59 parted"}, {"state": "saddle 4", "is": "a saddle", "energy_eV": 1.4, "imaginary_wavenumber_per_cm": 345, "bonded_neighbours_Å": {"C23": "Si11 1.87, Si59 1.96, Si12 1.97, Si39 2.34", "Si11": "C23 1.87, Si7 2.31, Si38 2.37, Si39 2.42"}, "loewdin_charges_e": {"C23": -0.75, "Si11": 0.43, "mean of all atoms": 0.04}, "moments_muB": {"cell": 0.0, "Si3": -0.52, "Si6": 0.16, "Si1": 0.15, "Si9": 0.15}, "gap_eV": {"r²SCAN+rVV10": 0.2, "HSE06-D3(BJ)": 0.31}, "dipole_e_Å": -0.33, "other_bonds_since_the_reactants": "Si7–Si11, Si8–Si39, Si11–Si38, Si12–C23, Si15–Si43 and C23–Si59 formed, and Si7–C23, Si11–Si12, Si11–Si27, C23–Si38 and Si39–Si59 parted"}, {"state": "intermediate 5", "is": "a minimum", "energy_eV": 0.73, "other_bonds_since_the_reactants": "Si7–Si11, Si8–Si39, Si11–Si38, Si12–C23, Si15–Si43, C23–Si27 and C23–Si59 formed, and Si7–C23, Si11–Si12, Si11–Si27, C23–Si38 and C23–Si39 parted"}, {"state": "the path's end", "is": "a minimum", "energy_eV": -0.56, "bonded_neighbours_Å": {"C23": "Si12 1.80, Si11 1.90, Si27 1.90", "Si11": "C23 1.90, Si39 2.35, Si38 2.43, Si7 2.46"}, "loewdin_charges_e": {"C23": -0.82, "Si11": 0.39, "mean of all atoms": 0.04}, "gap_eV": {"r²SCAN+rVV10": 0.39, "HSE06-D3(BJ)": 0.74}, "dipole_e_Å": -0.28, "other_bonds_since_the_reactants": "Si7–Si11, Si11–Si38, Si12–C23 and C23–Si27 formed, and Si7–C23, Si11–Si12, Si11–Si27, C23–Si38 and C23–Si39 parted"}]}, "structures": {"about": "Positions in Å of the reacting groups and the atoms that hold them, with the vacuum along +z. The slab is periodic in its plane, so two bonded atoms may be printed a cell apart. The minima and saddles are r²SCAN+rVV10's.", "the path's start": "Si7 8.32 4.38 14.73; Si11 8.65 7.58 14.10; Si12 10.81 7.69 15.01; C23 7.99 5.90 13.40; Si27 7.85 9.79 13.65; Si38 6.19 5.88 12.53; Si39 9.59 5.77 12.22; Si43 9.72 9.71 12.18; Si59 9.77 7.73 10.89", "saddle 1": "Si7 8.54 3.97 14.80; Si11 8.79 7.82 13.73; Si12 10.83 7.75 14.85; C23 8.14 6.41 12.77; Si27 7.84 9.93 13.66; Si38 6.25 6.01 12.35; Si39 9.45 5.05 12.81; Si43 9.69 9.89 12.16; Si59 9.54 7.85 11.05", "saddle 2": "Si7 8.56 4.15 14.70; Si11 9.08 7.95 13.95; Si12 11.11 7.75 15.11; C23 8.92 6.84 12.51; Si27 7.90 9.93 13.69; Si38 5.92 5.94 12.36; Si39 9.59 5.15 12.78; Si43 9.74 9.91 12.16; Si59 9.58 7.85 11.05", "saddle 3": "Si7 8.54 4.23 14.67; Si11 8.80 7.79 14.04; Si12 10.99 7.75 14.92; C23 9.35 6.92 12.55; Si27 7.89 9.93 13.64; Si38 5.79 5.90 12.42; Si39 9.64 5.12 12.76; Si43 9.75 9.94 12.16; Si59 9.71 7.91 11.02", "saddle 4": "Si7 8.71 4.12 14.44; Si11 7.87 6.01 13.41; Si12 10.31 7.77 14.50; C23 9.09 7.36 13.01; Si27 7.95 9.47 13.62; Si38 5.75 5.88 12.35; Si39 9.98 5.25 12.50; Si43 9.79 10.15 12.24; Si59 9.57 7.97 11.22", "the path's end": "Si7 8.42 4.06 15.02; Si11 8.00 6.08 13.68; Si12 10.43 7.80 14.21; C23 8.63 7.80 14.17; Si27 8.00 9.53 13.68; Si38 5.88 5.91 12.51; Si39 9.72 5.82 12.10; Si43 9.72 9.78 12.10; Si59 9.78 7.80 10.84"}, "notes_on_the_results": {"doubts": ["The search met a form of the surface 0.24 eV below the one that it began from, and energies count from the lower. A state that doesn't share that form may be too high by about as much."]}, "run_times": ["r²SCAN+rVV10 relaxation in our DFT code, with the learned potential PET-MAD choosing the steps, 5 runs (144 atoms): 79 to 139 s each on 16 vCPUs (AMD EPYC).", "r²SCAN+rVV10 single point in our DFT code, with a search for lower electronic states, 27 runs (144 atoms): 124 to 1,006 s each on 16 vCPUs (AMD EPYC, Intel Xeon).", "search for the step's paths with the learned potential PET-MAD and D3(BJ) (144 atoms): 4,479 s on 16 vCPUs (AMD EPYC).", "r²SCAN+rVV10 search for saddles and their ends in our DFT code, with the learned potential PET-MAD choosing the steps, 2 runs (144 atoms): 4,063 to 11,578 s each on 16 vCPUs (AMD EPYC).", "rev-vdW-DF2 single point in our DFT code, with a search for lower electronic states (144 atoms): 133 s on 16 vCPUs (AMD EPYC).", "RPBE single point in our DFT code, with a search for lower electronic states (144 atoms): 115 s on 16 vCPUs (AMD EPYC).", "HSE06-D3(BJ) single point in our DFT code, with a search for lower electronic states (144 atoms): 26 s on one H200.", "rev-vdW-DF2 single points on 6 structures in our DFT code, with a search for lower electronic states (144 atoms): 720 s on 16 vCPUs (AMD EPYC).", "RPBE single points on 6 structures in our DFT code, with a search for lower electronic states (144 atoms): 706 s on 16 vCPUs (AMD EPYC).", "HSE06-D3(BJ) single points on 6 structures in our DFT code, with a search for lower electronic states (144 atoms): 124 s on one H200.", "r²SCAN+rVV10 force constants by finite differences in our DFT code, 7 runs (144 atoms): 572 to 4,420 s each on 16 vCPUs (AMD EPYC)."]}